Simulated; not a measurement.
{"formula": "C11H14N2O4", "space_group": "P-1", "property": "spin–orbit splittings at the band edges", "method": {"name": "r²SCAN with spin–orbit coupling", "program": "dft", "known_error": "In our tests on 11 semiconductors with no atom heavier than tellurium, r²SCAN's split-off energies were typically 5% under the measured ones (in Carrier and Wei, arXiv:cond-mat/0403409), while its gaps are usually too narrow, and its spin splittings have had only one test against measurement (Sakano et al., arXiv:1205.3005)."}, "notes": ["The bands, and so the gap, were made self-consistent with spin–orbit coupling, with no atom moved.", "The crystal has an inversion, which with time reversal keeps every level twofold, so no band's spins are split.", "Coordinates of k are in the reciprocal axes of the conventional cell."], "caution": "The crystal's structure or ground state is in some doubt; see the notes after the results.", "values": {"r²SCAN_gap_without_the_coupling_eV": 1.98, "r²SCAN_gap_with_the_coupling_eV": 1.98, "valence_top_at": "near k = (0.5, −0.17, 0.08)", "conduction_bottom_at": "near k = (0.12, 0.37, 0.25)", "valence_spin_splitting_meV": 0, "valence_spin_splitting_coefficient_α_eV_Å": 0, "conduction_spin_splitting_meV": 0, "conduction_spin_splitting_coefficient_α_eV_Å": 0}, "structure": {"cell": {"a": 5.823, "b": 7.225, "c": 13.192, "alpha": 81.03, "beta": 80.21, "gamma": 87.07}, "sites": [["C", "2i", 0.0356, 0.2349, 0.3798], ["C", "2i", 0.0743, 0.5136, 0.805], ["C", "2i", 0.0843, 0.7035, 0.0345], ["C", "2i", 0.0951, 0.3527, 0.8764], ["C", "2i", 0.2138, 0.7479, 0.6441], ["C", "2i", 0.2449, 0.5681, 0.7187], ["C", "2i", 0.2643, 0.9149, 0.6955], ["C", "2i", 0.2993, 0.2387, 0.8635], ["C", "2i", 0.3792, 0.7506, 0.5406], ["C", "2i", 0.445, 0.4567, 0.7066], ["C", "2i", 0.4733, 0.2957, 0.7775], ["H", "2i", 0.0556, 0.1064, 0.4336], ["H", "2i", 0.0517, 0.8253, 0.9788], ["H", "2i", 0.0823, 0.3999, 0.1816], ["H", "2i", 0.0719, 0.3539, 0.4162], ["H", "2i", 0.1443, 0.9211, 0.7681], ["H", "2i", 0.1661, 0.2279, 0.3104], ["H", "2i", 0.2437, 0.0464, 0.6439], ["H", "2i", 0.3424, 0.8756, 0.4872], ["H", "2i", 0.3552, 0.6287, 0.5043], ["H", "2i", 0.4419, 0.902, 0.7126], ["H", "2i", 0.4654, 0.0202, 0.9082], ["H", "2i", 0.4139, 0.5096, 0.3571], ["H", "2i", 0.4391, 0.4049, 0.0676], ["H", "2i", 0.4381, 0.2458, 0.4507], ["O", "2i", 0.1667, 0.7618, 0.3161], ["O", "2i", 0.3162, 0.085, 0.9317], ["O", "2i", 0.2882, 0.9588, 0.1783], ["O", "2i", 0.4277, 0.686, 0.9323], ["N", "2i", 0.2791, 0.6125, 0.0214], ["N", "2i", 0.3148, 0.8131, 0.2407]], "relaxed_in": "r²SCAN+rVV10", "starting_structure": "a measured one from the Crystallography Open Database"}, "ground_state": {"method": "r²SCAN+rVV10", "program": "dft", "energy_above_hull_meV_per_atom": 328, "magnetic_order": "none"}, "notes_on_the_results": {"notes": ["Without the coupling, neither edge is a threefold level that lies clear of the other bands, so no split-off energy is given.", "The remaining notes are on the crystal's structure and ground state.", "Its volume ends 6% smaller than in the measured structure from which it began. The calculation leaves out thermal and zero-point expansion.", "In our tests on crystals of molecules, so narrow a gap in r²SCAN+rVV10 was typically 25 to 40% narrower than HSE06's, which may itself be too narrow."]}, "run_times": {"this_property": ["r²SCAN single point, 2 runs (62 atoms): 15 s (24 k-points) and 34 s (80 k-points) on 16 vCPUs (Intel Xeon).", "r²SCAN single point with band energies, 2 runs (62 atoms, 24 k-points): 44 s (bands at 104 k-points) and 49 s (bands at 77 k-points) on 16 vCPUs (Intel Xeon).", "r²SCAN+SOC single point with band energies (62 atoms, 24 k-points, with a search for the band edges over many further k-points): 57 s on 16 vCPUs (Intel Xeon).", "Together these used 53 vCPU-minutes."]}}